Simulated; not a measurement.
{"formula": "YCu3Se3", "space_group": "R-3", "property": "refractive index and optical absorption", "method": {"name": "r²SCAN by independent particles, moved to HSE06's gap, without excitons, local fields, phonons or spin–orbit coupling", "program": "dft", "known_error": "In our tests on 54 crystals with direct gaps over 1.2 eV, it missed the refractive index measured below the gap by 3% on average, while Abbe numbers were about a quarter too high, and absorption near the edge was often only half the measured."}, "notes": ["The onsets share the error of HSE06's gap. In our tests on 80 compounds of Cu or Ag, HSE06 missed the measured gap by 0.35 eV on average, and was usually too narrow.", "The remaining notes are on the crystal's structure and ground state.", "r²SCAN puts Cu's and Ag's filled d levels too high, so such a compound's gap is typically 0.6 to 1.1 eV too narrow, and can close."], "caution": "Some of these results are doubtful; see the notes after them.", "values": {"refractive_index_at_long_wavelengths": 2.97, "electronic_permittivity": 8.83, "refractive_index_at_589_nm": 3.49, "refractive_index_at_589_nm_by_polarisation": {"across c": 3.39, "along c": 3.69}, "birefringence_at_long_wavelengths": 0.14, "birefringence_at_589_nm": 0.307, "abbe_number": null, "onset_of_direct_absorption_at_1_per_μm_eV": 2.24, "onset_above_band_gap_eV": 0.28, "onset_of_direct_absorption_at_10_per_μm_eV": 2.67, "direct_absorption_at_589_nm_per_μm": 0.45, "efficiency_of_an_ideal_solar_cell_0.5_μm_thick_by_direct_absorption_percent": 17.0}, "structure": {"cell": {"a": 6.95, "c": 19.821}, "sites": [["Y", "6c", 0, 0, 0.1663], ["Cu", "18f", 0.004, 0.3537, 0.6257], ["Se", "18f", 0.0018, 0.3246, 0.4175]], "relaxed_in": "r²SCAN", "starting_structure": "a calculated one from the Materials Project"}, "ground_state": {"method": "r²SCAN", "program": "dft", "energy_above_hull_meV_per_atom": 17, "magnetic_order": "none"}, "notes_on_the_results": {"notes": ["Every transition is moved up by 0.67 eV, which makes the least direct gap 2.06 eV, as in HSE06. The band gap in HSE06 is 1.96 eV, and without phonons nothing is absorbed between the two.", "The transition across r²SCAN's least direct gap, at Γ, is allowed: its Kane energy 2|p|²/m is 2.21 eV, as a mean over polarisations (3.3 across c and 0.00 along c). That is summed over the 2 transitions within about 0.03 eV of the lowest.", "Some polarisation reaches 1 per μm at 2.16 eV, and at 2.25 eV all of them do, a spread of 0.09 eV. By axis, it is first reached at 2.16 eV across c and 2.25 eV along c.", "Up to 9 eV, the mean ε₂, smoothed, has peaks of 12 at 3.1 eV, 11 at 4.2 eV, 7.4 at 6.4 eV and 7.8 at 8.4 eV.", "Light of 589 nm lies above the direct gap, so the index there is the real part of a complex one, which we haven't tested and which can change fast with the wavelength. The mean index rises by 0.5158 from 656 to 486 nm, for an Abbe number of 4.8, which doesn't count, since the crystal absorbs at or near those wavelengths.", "Sunlight (AM1.5G) offers 15.5 mA/cm² above the band gap of 1.96 eV, of which a film 500 nm thick on a mirror, with no reflection at its front, absorbs 11.1 by direct transitions. With only the radiative loss of a perfect absorber with that gap, a film's efficiency would be 17.0%.", "Spin–orbit coupling, which is left out, narrows the band gap by 0.07 eV, and may move the onsets by as much."]}, "run_times": {"this_property": ["HSE06 single point (14 atoms, 4×4×4 k-mesh): 41 s on 16 vCPUs (AMD EPYC).", "r²SCAN single point with independent-particle optics, 2 runs (14 atoms, 4×4×4 k-mesh): 23 s (1 k-point for the optics, 30 empty bands) and 27 min (64 empty bands) on 4 vCPUs (AMD EPYC).", "Together these used 2.0 vCPU-hours."]}}